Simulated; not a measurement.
{"formula": "CuMn7(PO4)12", "space_group": "P1", "property": "Bader charges", "method": {"name": "r²SCAN+U (U = 3 eV on Cu and 1.7 eV on Mn), with Bader's analysis of the density", "program": "our DFT code", "known_error": "In our tests on over 100 crystals, our DFT code's and VASP's mean charges of an element differed by 0.01 e in the median, and by about 0.3 e at most, in perchlorates, where our DFT code's match a calculation with all the electrons."}, "notes": ["Sites are numbered by element in the order of the structure's list, and are given only where an element's atoms differ by 0.05 e or more.", "A Bader charge is not an oxidation state: in a salt it's usually smaller, and in an alloy it also counts how the atoms share the space.", "Our own script averages the atoms' charges, and gives any maximum of the density on a bond between two like atoms of a non-metal or metalloid to those atoms.", "Electrons between the atoms, as in an electride, count as an atom's unless the density has a maximum there.", "The remaining notes are on the crystal's structure and ground state.", "r²SCAN+U can choose the wrong magnetic order, or give one to a crystal that really has none."], "caution": "The crystal's structure or ground state is in some doubt; see the notes after the results.", "values": {"mean_charges_e": {"Cu": 1.6, "Mn": 2.17, "P": 3.9, "O": -1.32}, "charges_of_unlike_sites_e": {"O1": -1.34, "O2": -1.2, "O3": -1.37, "O4": -1.27, "O5": -1.42, "O6": -1.34, "O7": -1.24, "O8": -1.34, "O9": -1.28, "O10": -1.34, "O11": -1.33, "O12": -1.36, "O13": -1.34, "O14": -1.31, "O15": -1.2, "O16": -1.35, "O17": -1.32, "O18": -1.34, "O19": -1.33, "O20": -1.4, "O21": -1.28, "O22": -1.36, "O23": -1.37, "O24": -1.35, "O25": -1.35, "O26": -1.35, "O27": -1.34, "O28": -1.31, "O29": -1.36, "O30": -1.35, "O31": -1.32, "O32": -1.32, "O33": -1.35, "O34": -1.28, "O35": -1.29, "O36": -1.34, "O37": -1.36, "O38": -1.25, "O39": -1.35, "O40": -1.33, "O41": -1.23, "O42": -1.3, "O43": -1.34, "O44": -1.38, "O45": -1.32, "O46": -1.35, "O47": -1.37, "O48": -1.27}, "mean_basin_volumes_Å3": {"Cu": 7.5, "Mn": 6.5, "P": 2.8, "O": 14.4}}, "structure": {"cell": {"a": 8.127, "b": 8.365, "c": 11.436, "alpha": 89.99, "beta": 91.07, "gamma": 90.28}, "sites": [["Cu", "1a", 0.0046, -0.0032, 0.0093], ["Mn", "1a", 0.0023, 0.4415, 0.7732], ["Mn", "1a", 0.0005, 0.9367, 0.5073], ["Mn", "1a", 0.0027, 0.4976, 0.2771], ["Mn", "1a", 0.4995, 0.44, 0.5046], ["Mn", "1a", 0.5025, 0.9973, 0.2715], ["Mn", "1a", 0.5046, 0.4984, 0.0056], ["Mn", "1a", 0.5047, 0.9377, 0.7727], ["P", "1a", 0.1476, 0.0805, 0.743], ["P", "1a", 0.1419, 0.3564, 0.0394], ["P", "1a", 0.215, 0.2168, 0.3977], ["P", "1a", 0.2865, 0.7188, 0.3797], ["P", "1a", 0.3587, 0.5846, 0.7409], ["P", "1a", 0.3649, 0.8507, 0.0318], ["P", "1a", 0.6415, 0.3535, 0.2458], ["P", "1a", 0.6465, 0.0838, 0.5381], ["P", "1a", 0.7142, 0.2207, 0.8975], ["P", "1a", 0.7883, 0.7179, 0.8809], ["P", "1a", 0.8577, 0.8495, 0.245], ["P", "1a", 0.8635, 0.5838, 0.535], ["O", "1a", 0.0225, 0.4518, 0.1135], ["O", "1a", 0.0346, 0.0211, 0.8411], ["O", "1a", 0.0626, 0.1362, 0.4468], ["O", "1a", 0.0782, 0.2445, 0.7103], ["O", "1a", 0.1146, 0.3927, 0.9113], ["O", "1a", 0.1323, 0.9688, 0.6389], ["O", "1a", 0.1393, 0.1759, 0.0626], ["O", "1a", 0.1587, 0.339, 0.306], ["O", "1a", 0.1835, 0.8406, 0.9926], ["O", "1a", 0.1819, 0.5392, 0.7044], ["O", "1a", 0.1859, 0.6409, 0.2788], ["O", "1a", 0.1853, 0.8407, 0.445], ["O", "1a", 0.3197, 0.0964, 0.3329], ["O", "1a", 0.3155, 0.2935, 0.4997], ["O", "1a", 0.3199, 0.4013, 0.0782], ["O", "1a", 0.3279, 0.087, 0.783], ["O", "1a", 0.3433, 0.5977, 0.4729], ["O", "1a", 0.3721, 0.7669, 0.7246], ["O", "1a", 0.3809, 0.9677, 0.1337], ["O", "1a", 0.3891, 0.5435, 0.869], ["O", "1a", 0.4225, 0.6847, 0.0739], ["O", "1a", 0.4386, 0.7973, 0.3279], ["O", "1a", 0.4773, 0.9045, 0.933], ["O", "1a", 0.4799, 0.4907, 0.6656], ["O", "1a", 0.5265, 0.4064, 0.3436], ["O", "1a", 0.5254, 0.9881, 0.6125], ["O", "1a", 0.5606, 0.2964, 0.9494], ["O", "1a", 0.5862, 0.1862, 0.2058], ["O", "1a", 0.6167, 0.0438, 0.4095], ["O", "1a", 0.6262, 0.4676, 0.1424], ["O", "1a", 0.6306, 0.2662, 0.5524], ["O", "1a", 0.6599, 0.0994, 0.8041], ["O", "1a", 0.6819, 0.585, 0.4946], ["O", "1a", 0.6825, 0.8944, 0.2042], ["O", "1a", 0.6898, 0.7992, 0.7808], ["O", "1a", 0.6899, 0.5909, 0.9447], ["O", "1a", 0.8145, 0.3459, 0.8338], ["O", "1a", 0.8125, 0.1422, 0.9984], ["O", "1a", 0.8228, 0.3516, 0.2864], ["O", "1a", 0.8232, 0.0423, 0.5749], ["O", "1a", 0.836, 0.8396, 0.976], ["O", "1a", 0.8706, 0.6682, 0.2241], ["O", "1a", 0.8802, 0.4661, 0.6366], ["O", "1a", 0.8792, 0.8832, 0.3749], ["O", "1a", 0.9184, 0.7495, 0.5781], ["O", "1a", 0.9416, 0.6427, 0.8296], ["O", "1a", 0.9779, 0.5333, 0.4361], ["O", "1a", 0.9844, 0.9447, 0.1762]], "relaxed_in": "r²SCAN+U (U = 3 eV on Cu and 1.7 eV on Mn)", "starting_structure": "a calculated one from the Alexandria database"}, "ground_state": {"method": "r²SCAN+U", "program": "our DFT code", "energy_above_hull_meV_per_atom": 116, "magnetic_order": "ferrimagnetic", "kind_of_order_is_decided_in_this_method": false}, "notes_on_the_results": {"notes": ["The remaining notes are on the crystal's structure and ground state.", "The magnetic order is undecided, since the lowest states are too close to rank with confidence.", "The ground state's Fermi level lies about 0.3 eV below a gap of about 0.9 eV, with 5 holes between them for every 68 atoms.", "The crystal comes out as a metal with its U, which suits insulators: a U favours moments, and an order of charges or orbitals that would open a gap can be missed."]}, "run_times": {"this_property": ["Our DFT code, r²SCAN+U single point with Bader charges (68 atoms, 120 k-points, spin-polarised): 16 min on 32 vCPUs (Intel Xeon)."]}}